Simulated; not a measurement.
{"formula": "ScTe4", "space_group": "P4/mcc", "property": "electron–phonon coupling and superconductivity", "method": {"name": "Harmonic phonons and their coupling to the electrons by linear response in PBEsol, with spin–orbit coupling, and then the isotropic Eliashberg equations, with an assumed μ* of 0.13, the conventional value (arXiv:cond-mat/9604124), which we take at the phonons' root mean square energy", "program": "dft", "known_error": "In our tests on 11 heavy superconductors it gave 0.4 to 3.4 times the measured transition temperatures, and typically 0.8 times."}, "notes": ["The mesh of phonons stands for a supercell 12 Å wide. The electrons' smearing of 0.4 eV, with which the phonons were calculated, can hide a weak charge-density wave. For the sums over the Fermi surface, the phonons and their coupling were interpolated onto a much denser mesh.", "Our own script gets the gap at 0 K, which is Δ and not 2Δ, from the isotropic transition by Mitrović's fit, the coherence length from that gap, and the penetration depth from λ and the plasma energy, as means over directions for a crystal without defects.", "It's in PBEsol since we don't run r²SCAN's linear response with spin–orbit coupling."], "caution": "Some of these results are doubtful; see the notes after them.", "values": {"electron_phonon_coupling_lambda": 0.42, "lambda_by_the_element_that_moves": {"Sc": 0.05, "Te": 0.37}, "three_lowest_branches_share_of_lambda_percent": 16, "most_strongly_coupled_share_of_the_zone_that_gives_half_of_lambda_percent": 37, "superconducting_temperature_K": 0.29, "superconducting_temperature_at_other_mu_star_K": {"0.10": 0.62, "0.16": 0.11}, "superconducting_temperature_anisotropic_K": 0.31, "superconducting_temperature_by_mcmillans_formula_K": 0.34, "superconducting_temperature_by_allen_and_dynes_formula_K": 0.34, "superconducting_gap_meV": 0.044, "london_penetration_depth_nm": 75, "coherence_length_nm": 1900, "sommerfeld_coefficient_with_phonon_enhancement_mJ_per_K2_per_mol_of_formula_units": 6.0, "states_of_both_spins_at_fermi_level_per_eV_per_atom": 0.36, "plasma_energy_eV": 3.1, "root_mean_square_fermi_speed_1e6_m_per_s": 0.56, "coupling_weighted_logarithmic_mean_phonon_energy_meV": 11, "coupling_weighted_root_mean_square_phonon_energy_meV": 14, "lambda_times_mean_square_phonon_energy_meV2": 77, "phonon_energy_below_which_half_of_lambda_lies_meV": 10, "highest_phonon_energy_meV": 30}, "structure": {"cell": {"a": 6.384, "c": 7.654}, "sites": [["Sc", "2a", 0, 0, 0.25], ["Te", "8m", 0.151, 0.3346, 0]], "relaxed_in": "r²SCAN+rVV10", "starting_structure": "a calculated one, made by putting other elements into a structure from the Materials Project or the Crystallography Open Database and relaxing it with the learned potential PET-OMat"}, "ground_state": {"method": "r²SCAN+rVV10", "program": "dft", "energy_above_hull_meV_per_atom": 67, "magnetic_order": "none"}, "notes_on_the_results": {"notes": ["The values aren't for the structure given, but for the one to which it relaxes again in PBEsol without dispersion forces or spin–orbit coupling, where its volume is 3.4% smaller.", "The anisotropic transition temperature is from equations that let the gap vary over the Fermi surface, and follow the density of states away from the Fermi level. At a quarter of that temperature, the middle 90% of the states at the Fermi level have gaps of 0.039 to 0.055 meV, a spread of 34% of their mean. With a transition under 1 K, that spread is unsure, and isn't among the values.", "With an eighth of the points on the mesh for the Fermi surface, λ comes out 1% lower, and the transition within 0.1 K. The full mesh's density of states is within 3% of the converged one. The phonons' own mesh wasn't refined. At q = (0, 0, 0.5), q = (0.5, 0, 0) and q = (0.5, 0.5, 0.5) in the reciprocal axes of the cell that is given, where a distortion would double the primitive cell, the phonons are merely interpolated, so an instability there could be missed."]}, "run_times": {"this_property": ["PBEsol single point, 2 runs (10 atoms): 5 s (36 k-points) and 11 s (288 k-points) on 4 vCPUs.", "PBEsol relaxation (10 atoms, 128 k-points, 7 steps): 19 s on 4 vCPUs (AMD EPYC).", "PBEsol+SOC DFPT electron–phonon coupling with its ground state, Boltzmann resistivity and Eliashberg equations (10 atoms, 108 k-points, 4-point q-mesh, 2,048-point fine k- and q-mesh): 43 min on 60 vCPUs (AMD EPYC).", "Together these used 43 vCPU-hours."]}}